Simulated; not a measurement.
{"formula": "SrInGe", "space_group": "C2/m", "property": "optical response and colour of a metal", "method": {"name": "r²SCAN", "program": "dft", "known_error": "In our tests on 21 metals, its reflectance near 633 nm missed the measured one by 4 percentage points in the median, but by 19 to 28 in copper, TiN and AuAl₂, and in an earlier test by 38 in VN."}, "notes": ["The spectrum is that of independent particles, without local fields or spin–orbit coupling. The free electrons' damping isn't calculated, but taken as 0.1 eV. The transitions between bands are smeared by 0.1 eV, and their lifetimes, which would smooth peaks and dips, are left out.", "A reflectance is a flat surface's at normal incidence, and the colour is that of its mirror reflection in daylight. They and ε are means over polarisations. The film is free-standing and has that mean ε, and the sunlight is AM1.5G. The sphere is far smaller than the wavelength, and a value for a range is a mean over photon energy.", "The lowest plasmon is taken as the first energy at which ε₁ rises through zero with an ε₂ under 2, or under 5 if that zero is sharp. The strongest peak of energy loss can lie far higher. Over 8 eV ε₁ often grazes zero, so the plasmon can be many eV wide, and another zero could have counted. Its energy hasn't been tested against measurement."], "caution": "The crystal's structure or ground state is in some doubt; see the notes after the results.", "values": {"unscreened_plasma_energy_of_free_electrons_eV": 2.69, "least_unscreened_plasma_energy_over_polarisations_eV": 1.91, "polarisation_of_plasmon_and_onset": "in the direction in which the crystal conducts best", "lowest_plasmon_eV": 12.17, "interband_onset_eV": null, "reflectance_percent": {"450 nm": 55, "550 nm": 55, "633 nm": 54, "650 nm": 53}, "permittivity_at_633_nm": {"ε1": 15, "ε2": 27}, "interband_ε2": {"0.5 eV": 13, "0.75 eV": 13, "1 eV": 13, "1.25 eV": 14, "1.5 eV": 17, "2 eV": 27, "3 eV": 21, "5 eV": 5.2}, "colour_CIELAB": {"L*": 79, "a*": 1, "b*": 0, "C*": 1}, "sunlight_absorbed_by_an_opaque_piece_percent": 49, "daylight_through_a_10_nm_film_percent": 17, "width_of_hyperbolic_range_eV": 0.01, "absorption_of_a_small_sphere_in_water_um2_per_um3": {"400 to 700 nm": 10, "700 to 1350 nm": 3.4}, "mean_interband_ε2_from_800_to_2500_nm": 14}, "structure": {"cell": {"a": 11.626, "b": 4.411, "c": 7.69, "beta": 124.23}, "sites": [["Sr", "4i", 0.0615, 0, 0.326], ["In", "4i", 0.338, 0, 0.9317], ["Ge", "4i", 0.3236, 0, 0.2895]], "relaxed_in": "r²SCAN", "starting_structure": "a calculated one from the Alexandria database"}, "ground_state": {"method": "r²SCAN", "program": "dft", "energy_above_hull_meV_per_atom": 29, "magnetic_order": "none"}, "notes_on_the_results": {"notes": ["The free electrons' plasma energy is 2.69 eV (3.8 nearly perpendicular to the bc plane, 2.0 at 6° from c and 1.9 along b). The plasmon is given for light polarised in the direction in which the crystal conducts best. That polarisation's ε₁ first rises through zero at 0.85 eV, but with an ε₂ of 21 that is too damped to count as a plasmon. The lowest zero that is sharp, or has little loss, is the plasmon at 12.17 eV.", "Up to 8 eV, the mean ε₂ of the transitions between bands has a local peak of 27 at 2.1 eV. For light polarised in the direction in which the crystal conducts best, the ε₂ of the transitions between bands is already over 1 at 0.3 eV, the lowest energy that is looked at, so no onset is given. A clear window, in which it stays under 1 just above the plasmon, is looked for only where the plasmon lies under 5 eV.", "At 633 nm, depending on the polarisation, the reflectance runs from 52 to 57%, a contrast of 5 points.", "The absorption of a small sphere of it in water has no strong, clear peak between 0.5 and 5 eV, but rises to 100 μm² per μm³ by 5 eV. The sphere's plasmon needs ε₁ near −3.5 and a small ε₂.", "From 2.07 eV to 2.90 eV, ε₁ is negative for one polarisation and positive for another, and that is the widest of several such stretches. But to count as hyperbolic it has to be larger in size than ε₂ in both, and no such range is 0.05 eV wide. Within that stretch it comes nearest at 2.20 eV, where ε is −2.6 + 21i nearly perpendicular to the bc plane and 12 + 27i along b.", "The remaining notes are on the crystal's structure and ground state.", "Another structure of this formula, one built by analogy with a form of SrGaGe, in space group P6_3/mmc, lies 13 meV per atom below the crystal."]}, "run_times": {"this_property": ["r²SCAN single point with independent-particle optics (6 atoms, 400 k-points, 200-point k-mesh for the optics, 94 bands, k·p interpolation between the k-points): 73 s on 4 vCPUs (AMD EPYC)."]}}